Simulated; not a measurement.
{"formula": "Hf3Pd4Al", "space_group": "P4/mmm", "property": "electric field gradients and quadrupole couplings", "method": {"name": "r²SCAN", "program": "our DFT code", "known_error": "In our tests on 74 crystals, none a known magnet or with a U, 83 quadrupole couplings lay typically 10% from the measured ones, but small ones can be far off, and in four salts with nearly degenerate d orbitals Fe's Mössbauer splittings were mostly 1.6 to 3 times too large."}, "notes": ["The gradients are for atoms at rest. Vzz is the tensor's principal value of largest size. A coupling is the size of eQVzz/h, for the isotope's tabulated quadrupole moment Q (Stone, IAEA, INDC(NDS)-0833, 2021). A site's number counts its element's sites in the structure's order.", "Spin–orbit coupling is left out, which can move the gradients at and beside Hf. In our tests it moved some heavy elements' by next to nothing, and Bi's in Bi₂Se₃ by over half.", "The gradient at Pd is what is left of large parts that cancel. In our repeats of gradients over 0.3 × 10²¹ V/m² that passed our other checks, our DFT code's and VASP's sizes differed by over a quarter at 3 of 36 sites of Pd and 12 of 55 of Pt.", "The gradients are those of the magnetic state, whose order, uneven filling of the orbitals or slight distortion can give a site a gradient or an asymmetry that the structure's symmetry forbids. Where it makes a site's atoms differ, the largest is given. An NQR line leaves out the hyperfine field of that order, which would split it."], "caution": "Some of these results are doubtful; see the notes after them.", "structure": {"cell": {"a": 4.37, "c": 7.163}, "sites": [["Hf", "1a", 0, 0, 0], ["Hf", "1b", 0, 0, 0.5], ["Hf", "1c", 0.5, 0.5, 0], ["Pd", "4i", 0, 0.5, 0.2718], ["Al", "1d", 0.5, 0.5, 0.5]], "relaxed_in": "r²SCAN", "starting_structure": "a calculated one from the Alexandria database"}, "values": {"sites": {"Hf1": {"Vzz_1e21_V_per_m2": -9.59, "asymmetry": 0.0, "isotope": "177Hf", "quadrupole_coupling_size_MHz": 781, "highest_NQR_line_MHz": 167}, "Hf2": {"Vzz_1e21_V_per_m2": 5.7, "asymmetry": 0.0, "isotope": "177Hf", "quadrupole_coupling_size_MHz": 465, "highest_NQR_line_MHz": 99.5}, "Hf3": {"Vzz_1e21_V_per_m2": null}, "Pd": {"Vzz_1e21_V_per_m2": 4.13, "asymmetry": 0.46, "isotope": "105Pd", "quadrupole_coupling_size_MHz": 65.9, "highest_NQR_line_MHz": 19.0}, "Al": {"Vzz_1e21_V_per_m2": 1.58, "asymmetry": 0.0, "Vzz_axis": "along c", "isotope": "27Al", "quadrupole_coupling_size_MHz": 5.59, "highest_NQR_line_MHz": 1.68}}}, "ground_state": {"method": "r²SCAN", "program": "our DFT code", "energy_above_hull_meV_per_atom": 86, "magnetic_order": "antiferromagnetic", "kind_of_order_is_decided_in_this_method": false}, "notes_on_the_results": {"notes": ["In 10²¹ V/m², Vzz comes out as −0.61 (asymmetry 0.00) at Hf3. That isn't given as a value, since it changes much with the k-points.", "By Löwdin's projections, Al's p orbital along the axis of Vzz holds 0.77 electrons, and the two across it 0.88 each on average. These counts move charge from anions to cations, so they compare only between sites with like neighbours, and to about 0.03 electron. In our tests an imbalance of under 0.2 electron followed the gradient poorly.", "At Hf1, Hf2 and Pd, a coarser mesh of k-points may change the gradient by up to a quarter, or by 0.04 × 10²¹ V/m² where it is small.", "The remaining notes are on the crystal's structure and ground state.", "The magnetic order is undecided, since the lowest states are too close to rank with confidence. DFT often gives a metal weak moments that the real one lacks, so this one's may not be real."]}, "run_times": {"this_property": ["Our DFT code, r²SCAN single point with electric field gradients, 2 runs (16 atoms, spin-polarised): 74 s (324 k-points) and 81 s (726 k-points) on 16 vCPUs (Intel Xeon).", "Our DFT code, r²SCAN single point (16 atoms, 324 k-points, spin-polarised): 84 s on 16 vCPUs (Intel Xeon).", "Together these used 64 vCPU-minutes."]}}